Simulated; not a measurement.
{"series": "Displacing an atom A, bonded to 4 A, in crystals A of the diamond structure, with the kick's direction fixed (about 3° off [−1 −1 −1], 69° from pointing at a bonded neighbour)", "what_changes": "the crystal", "about": "These values are gathered from the members' own records, and the series may have further members that aren't given here. A pair of members is compared in the methods that have both. The methods disagree on it if two put it in opposite orders, each by more than any stated margin, and it's otherwise too close to tell if one is within that margin. Signs are counted likewise. A percentage is null where the mean size is within the margin. Agreement between methods doesn't show that they're right.", "quantities": [{"quantity": "the threshold displacement energy for any lasting damage, in eV", "methods_and_checks": [{"for": ["C in C", "Ge in Ge"], "about": "Molecular dynamics in r²SCAN, in VASP, from rest, in cells of about 140 to 200 atoms. The damage may be among any of the crystal's elements, and not only the struck one. In tetrahedral semiconductors this method passed its check against measurements. It sets r²SCAN's least threshold for a vacancy and an interstitial, over 10 to 16 directions, against one study's least threshold for each atom, as measured by irradiation with electrons: Si in Si, 10.4 against 12.9 eV (−19%, Loferski and Rappaport, Phys. Rev. 111, 432 (1958)); Ge in Ge, 9.52 against 14.5 eV (−34%, Loferski and Rappaport, Phys. Rev. 111, 432 (1958)); C in diamond, 31.1 against 35 eV (−11%, Phys. Rev. B 14, 3690 (1976)); C in SiC (3C), 18 against 21 eV (−14%, Limoge, C. R. Physique 9, 370 (2008)); As in GaAs, 10.4 against 10 eV (+4%, Barry et al., IEEE Trans. Nucl. Sci. 37, 1726 (1990)); P in InP, 10.4 against 8 eV (+30%, Massarani and Bourgoin, Phys. Rev. B 34, 2470 (1986)); Ga in GaN, 23.7 against 19 eV (+25%, IEEE Trans. Nucl. Sci. (2002)). The median error is 19%, against a pass mark of 25%. Of the 13 pairs whose measured values differ by a factor of 1.5 or more, 11 are in the right order, against a mark of 80%, and the error in their log ratios is 32% of those ratios' size, against a mark of 50%. Our rule for an empty site was changed after InP's first results had been seen. That is 7 of the 14 atoms that were planned, and the rest were left out for their cost and their little use in chips. Indium in InP wasn't among them, as its two measurements disagree (3 to 4 eV, and 6.7), but our 10.4 eV is at least 55% over both, and with 6.7 the pairs' order would just miss its mark. Our damage may be among any element and has to last only a picosecond or less, whereas a measurement is put down to one element, and sees only defects that last far longer."}, {"for": ["Si in Si"], "about": "Molecular dynamics in r²SCAN, in VASP, from rest, in cells of about 140 to 200 atoms. The damage may be among any of the crystal's elements, and not only the struck one. In this crystal it's read from the last, warm frame, with no relaxation, so the thresholds may be too low. In tetrahedral semiconductors this method passed its check against measurements. It sets r²SCAN's least threshold for a vacancy and an interstitial, over 10 to 16 directions, against one study's least threshold for each atom, as measured by irradiation with electrons: Si in Si, 10.4 against 12.9 eV (−19%, Loferski and Rappaport, Phys. Rev. 111, 432 (1958)); Ge in Ge, 9.52 against 14.5 eV (−34%, Loferski and Rappaport, Phys. Rev. 111, 432 (1958)); C in diamond, 31.1 against 35 eV (−11%, Phys. Rev. B 14, 3690 (1976)); C in SiC (3C), 18 against 21 eV (−14%, Limoge, C. R. Physique 9, 370 (2008)); As in GaAs, 10.4 against 10 eV (+4%, Barry et al., IEEE Trans. Nucl. Sci. 37, 1726 (1990)); P in InP, 10.4 against 8 eV (+30%, Massarani and Bourgoin, Phys. Rev. B 34, 2470 (1986)); Ga in GaN, 23.7 against 19 eV (+25%, IEEE Trans. Nucl. Sci. (2002)). The median error is 19%, against a pass mark of 25%. Of the 13 pairs whose measured values differ by a factor of 1.5 or more, 11 are in the right order, against a mark of 80%, and the error in their log ratios is 32% of those ratios' size, against a mark of 50%. Our rule for an empty site was changed after InP's first results had been seen. That is 7 of the 14 atoms that were planned, and the rest were left out for their cost and their little use in chips. Indium in InP wasn't among them, as its two measurements disagree (3 to 4 eV, and 6.7), but our 10.4 eV is at least 55% over both, and with 6.7 the pairs' order would just miss its mark. Our damage may be among any element and has to last only a picosecond or less, whereas a measurement is put down to one element, and sees only defects that last far longer."}], "members": [{"member": "C in C", "note": "In this direction the damage was watched three times as long as in others, since that of one kick had healed, or seemed to change, after the usual time.", "r²SCAN": 34.2}, {"member": "Ge in Ge", "r²SCAN": 9.52}, {"member": "Si in Si", "r²SCAN": 10.4}]}, {"quantity": "the threshold displacement energy for a vacancy and an interstitial, in eV", "methods_and_checks": [{"for": ["C in C", "Ge in Ge"], "about": "Molecular dynamics in r²SCAN, in VASP, from rest, in cells of about 140 to 200 atoms. The damage may be among any of the crystal's elements, and not only the struck one. In tetrahedral semiconductors this method passed its check against measurements. It sets r²SCAN's least threshold for a vacancy and an interstitial, over 10 to 16 directions, against one study's least threshold for each atom, as measured by irradiation with electrons: Si in Si, 10.4 against 12.9 eV (−19%, Loferski and Rappaport, Phys. Rev. 111, 432 (1958)); Ge in Ge, 9.52 against 14.5 eV (−34%, Loferski and Rappaport, Phys. Rev. 111, 432 (1958)); C in diamond, 31.1 against 35 eV (−11%, Phys. Rev. B 14, 3690 (1976)); C in SiC (3C), 18 against 21 eV (−14%, Limoge, C. R. Physique 9, 370 (2008)); As in GaAs, 10.4 against 10 eV (+4%, Barry et al., IEEE Trans. Nucl. Sci. 37, 1726 (1990)); P in InP, 10.4 against 8 eV (+30%, Massarani and Bourgoin, Phys. Rev. B 34, 2470 (1986)); Ga in GaN, 23.7 against 19 eV (+25%, IEEE Trans. Nucl. Sci. (2002)). The median error is 19%, against a pass mark of 25%. Of the 13 pairs whose measured values differ by a factor of 1.5 or more, 11 are in the right order, against a mark of 80%, and the error in their log ratios is 32% of those ratios' size, against a mark of 50%. Our rule for an empty site was changed after InP's first results had been seen. That is 7 of the 14 atoms that were planned, and the rest were left out for their cost and their little use in chips. Indium in InP wasn't among them, as its two measurements disagree (3 to 4 eV, and 6.7), but our 10.4 eV is at least 55% over both, and with 6.7 the pairs' order would just miss its mark. Our damage may be among any element and has to last only a picosecond or less, whereas a measurement is put down to one element, and sees only defects that last far longer."}, {"for": ["Si in Si"], "about": "Molecular dynamics in r²SCAN, in VASP, from rest, in cells of about 140 to 200 atoms. The damage may be among any of the crystal's elements, and not only the struck one. In this crystal it's read from the last, warm frame, with no relaxation, so the thresholds may be too low. In tetrahedral semiconductors this method passed its check against measurements. It sets r²SCAN's least threshold for a vacancy and an interstitial, over 10 to 16 directions, against one study's least threshold for each atom, as measured by irradiation with electrons: Si in Si, 10.4 against 12.9 eV (−19%, Loferski and Rappaport, Phys. Rev. 111, 432 (1958)); Ge in Ge, 9.52 against 14.5 eV (−34%, Loferski and Rappaport, Phys. Rev. 111, 432 (1958)); C in diamond, 31.1 against 35 eV (−11%, Phys. Rev. B 14, 3690 (1976)); C in SiC (3C), 18 against 21 eV (−14%, Limoge, C. R. Physique 9, 370 (2008)); As in GaAs, 10.4 against 10 eV (+4%, Barry et al., IEEE Trans. Nucl. Sci. 37, 1726 (1990)); P in InP, 10.4 against 8 eV (+30%, Massarani and Bourgoin, Phys. Rev. B 34, 2470 (1986)); Ga in GaN, 23.7 against 19 eV (+25%, IEEE Trans. Nucl. Sci. (2002)). The median error is 19%, against a pass mark of 25%. Of the 13 pairs whose measured values differ by a factor of 1.5 or more, 11 are in the right order, against a mark of 80%, and the error in their log ratios is 32% of those ratios' size, against a mark of 50%. Our rule for an empty site was changed after InP's first results had been seen. That is 7 of the 14 atoms that were planned, and the rest were left out for their cost and their little use in chips. Indium in InP wasn't among them, as its two measurements disagree (3 to 4 eV, and 6.7), but our 10.4 eV is at least 55% over both, and with 6.7 the pairs' order would just miss its mark. Our damage may be among any element and has to last only a picosecond or less, whereas a measurement is put down to one element, and sees only defects that last far longer."}], "members": [{"member": "C in C", "note": "In this direction the damage was watched three times as long as in others, since that of one kick had healed, or seemed to change, after the usual time.", "r²SCAN": 34.2}, {"member": "Ge in Ge", "r²SCAN": 9.52}, {"member": "Si in Si", "r²SCAN": 10.4}]}, {"quantity": "the energy stored in the relaxed damage that the weakest damaging kick leaves, in eV", "methods_and_checks": ["Single points in VASP, without spin, on the damage that r²SCAN's molecular dynamics left, relaxed in r²SCAN. The members' damage may be of different kinds. These energies haven't been checked against measurements."], "members": [{"member": "C in C", "note": "In this direction the damage was watched three times as long as in others, since that of one kick had healed, or seemed to change, after the usual time.", "r²SCAN": 18.85, "PBEsol": 18.01, "RPBE": 18.34, "HSE06": 19.5}, {"member": "Ge in Ge", "r²SCAN": 6.01, "PBEsol": 4.45, "RPBE": 4.45, "HSE06": 6.2}], "agreement": {"margin": 0.2, "all methods": {"on_each_member's_sign": {"agree": 2, "disagree": 0}, "on_each_pair's_order": {"agree": 1, "disagree": 0}}, "PBEsol against r²SCAN": {"on_each_member's_sign": {"agree": 2, "disagree": 0}, "on_each_pair's_order": {"agree": 1, "disagree": 0}, "mean_difference": -1.2, "mean_absolute_difference_as_percent_of_the_mean_size": 9.7, "mean_absolute_difference_in_changes_between_members_as_percent_of_their_mean_size": 5.6}, "RPBE against r²SCAN": {"on_each_member's_sign": {"agree": 2, "disagree": 0}, "on_each_pair's_order": {"agree": 1, "disagree": 0}, "mean_difference": -1.04, "mean_absolute_difference_as_percent_of_the_mean_size": 8.3, "mean_absolute_difference_in_changes_between_members_as_percent_of_their_mean_size": 8.2}, "HSE06 against r²SCAN": {"on_each_member's_sign": {"agree": 2, "disagree": 0}, "on_each_pair's_order": {"agree": 1, "disagree": 0}, "mean_difference": 0.42, "mean_absolute_difference_as_percent_of_the_mean_size": 3.4, "mean_absolute_difference_in_changes_between_members_as_percent_of_their_mean_size": 3.6}}}]}